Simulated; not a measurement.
{"formula": "Ti3Te4", "space_group": "C2/m", "property": "relaxed structure and formation energy", "method": {"name": "r²SCAN", "program": "dft", "known_error": "On compounds other than oxides and halides in our tests, it missed measured formation enthalpies by 0.06 eV per atom and volumes by 1.6% on average. Its competing phases and elements may have used any of our builds. Put on one zero, their energies agreed within 0.13 meV per atom in nine of ten, but about one magnetic run in fifty ended in another state."}, "notes": ["The hull is built from a list of measured and predicted phases of these elements, in the same method. Most of those were relaxed by a learned potential and then loosely by DFT, which in a few left the potential's cell as it was.", "In our tests the cohesive energies of 22 transition metals missed by 0.4 eV per atom on average, and a compound carries its elements' errors in proportion.", "The states at the Fermi level are averaged over about 0.1 eV.", "A label such as Ti1 counts that element's sites, in the structure's order.", "A crystal with this formula and space group has been made, but this one began from another, predicted structure, and needn't have the same arrangement of atoms.", "The formation energy is relative to ω-Ti (lower in r²SCAN than its usual form) and trigonal Te.", "r²SCAN can give a metal moments that are too large, or that the real one lacks, and can choose the wrong order."], "values": {"formation_energy_eV_per_atom": -0.868, "energy_above_hull_meV_per_atom": 0, "cohesive_energy_eV_per_atom": 4.17, "band_gap_eV": 0.0, "states_at_fermi_level_per_eV_per_atom": 0.63, "unenhanced_sommerfeld_coefficient_mJ_per_K2_per_mol_of_atoms": 1.48, "density_g_per_cm3": 6.09, "volume_Å3_per_atom": 25.49, "magnetic_order": "ferromagnetic", "kind_of_order_is_decided_in_this_method": false, "net_moment_μB_per_formula_unit": 3.98, "formation_energy_with_spin_orbit_eV_per_atom": -0.859, "band_gap_with_spin_orbit_eV": 0.0, "states_at_fermi_level_with_spin_orbit_per_eV_per_atom": 0.63, "dimensions_of_bonding": 3, "is_polar": false, "nearest_neighbours_Å": {"Ti–Te": 2.75}, "neighbours": {"Ti1": "6 Te (2 at 2.81 and 4 at 2.87 Å) and 2 Ti at 3.42 Å [TiTe₆ octahedron, angles 85 to 95°]", "Ti2": "6 Te at 2.75 to 2.97 Å and 3 Ti (1 at 3.42 and 2 at 3.45 Å) [TiTe₆ octahedron, angles 78 to 102°]", "Te1": "4 Ti (1 at 2.75, 2 at 2.76 and 1 at 2.81 Å)", "Te2": "5 Ti (2 at 2.87, 2 at 2.91 and 1 at 2.97 Å)"}, "lowest_mixture_of_other_formulas": [{"formula": "Ti2Te3", "space_group": "R-3", "share_of_atoms": 0.816, "formation_energy_eV_per_atom": -0.853, "structure_is_from": "the Materials Project"}, {"formula": "Ti5Te4", "space_group": "I4/m", "share_of_atoms": 0.184, "formation_energy_eV_per_atom": -0.788, "structure_is_from": "the Materials Project"}], "energy_above_that_mixture_meV_per_atom": -27}, "structure": {"cell": {"a": 15.172, "b": 3.868, "c": 6.977, "beta": 119.36}, "sites": [["Ti", "2a", 0, 0, 0], ["Ti", "4i", 0.2565, 0, 0.2114], ["Te", "4i", 0.1109, 0, 0.7741], ["Te", "4i", 0.3619, 0, 0.6989]], "relaxed_in": "r²SCAN", "before_relaxation": {"source": "a calculated one from the Alexandria database", "space_group": "C2/m", "cell": {"a": 14.207, "b": 3.854, "c": 6.823, "beta": 114.06}, "sites": [["Ti", "2a", 0, 0, 0], ["Ti", "4i", 0.2417, 0, 0.2852], ["Te", "4i", 0.1419, 0, 0.8209], ["Te", "4i", 0.3956, 0, 0.6897]]}}, "notes_on_the_results": {"notes": ["A learned potential took the first steps in at least one of the crystal's relaxations, and DFT finished the one that gave this structure. The crystal may be unstable against a distortion of lower symmetry.", "The values with spin–orbit coupling rest on a further run, with no atom moved and the spins started along c. All the others leave it out. The coupling's change in the states at the Fermi level is only rough, above all near a band's edge, since its tetrahedra aren't corrected for the bands' curvature.", "The magnetic order is undecided.", "The relaxed crystal is far from the starting structure.", "Through its 6 Te, Ti1 shares faces with 2 Ti, edges with 2 Ti, and corners with 12 Ti (Ti–Te–Ti 127 to 129°). Through its 6 Te, Ti2 shares a face with 1 Ti, edges with 6 Ti, and corners with 6 Ti (Ti–Te–Ti 127 to 129°).", "Another structure of this formula, one built by analogy with a form of Ti₃Se₄, in space group P6_3/m, lies 5 meV per atom above the crystal, which counts as a tie, and its volume is about 6% larger.", "The search for the ground state also went on from the structure and moments of another calculation of this crystal, which had ended lower than its usual starts, and whose times aren't counted here. That calculation began from its own structure, in space group C2/m, which may have been a measured one."]}, "run_times": {"relaxation_and_ground_state": ["The learned potential PET-MAD, first guess at the structure, which DFT may not use (7 atoms): 14 s on 4 vCPUs (Intel Xeon).", "r²SCAN single point, 2 runs (7 atoms, spin-polarised): 1.9 min (240 k-points, light settings) and 3.0 min (48 k-points) on 4 vCPUs (AMD EPYC).", "r²SCAN single point, 2 runs (14 atoms, spin-polarised, light settings): 35 s (180 k-points) and 3.8 min (120 k-points) on 16 vCPUs (AMD EPYC).", "r²SCAN relaxation, 3 runs (spin-polarised): from 10 s (7 atoms, 96 k-points, 2 steps) to 33 s (14 atoms, 135 k-points, 6 steps) on 16 vCPUs (AMD EPYC), summing to 68 s.", "r²SCAN relaxation, 3 runs (spin-polarised): from 30 s (7 atoms, 240 k-points, 2 steps) to 2.8 min (14 atoms, 112 k-points, 6 steps) on 4 vCPUs (Intel Xeon), summing to 4.7 min.", "r²SCAN single point, 8 runs: from 10 s (7 atoms, 60 k-points, spin-polarised) to 3.6 min (14 atoms, 270 k-points, spin-polarised) on 4 vCPUs, summing to 8.8 min.", "r²SCAN single point, 13 runs (spin-polarised): from 12 s (14 atoms, 120 k-points, light settings) to 28 s (14 atoms, 320 k-points) on 16 vCPUs (AMD EPYC), summing to 3.9 min.", "r²SCAN relaxation, with its SCF unconverged (7 atoms, 80 k-points, spin-polarised): 27 s on 16 vCPUs (AMD EPYC).", "r²SCAN relaxation (7 atoms, 80 k-points, spin-polarised, 11 steps): 5.0 min on 16 vCPUs (AMD EPYC).", "r²SCAN single point with band energies, 3 runs (7 atoms, 512 k-points, spin-polarised): from 53 s (bands at 11 k-points) to 2.1 min (bands at 372 k-points) on 4 vCPUs (Intel Xeon), summing to 4.0 min.", "r²SCAN single point with density of states (7 atoms, 135 k-points, 1,080-point k-mesh for the density of states, spin-polarised): 37 s on 4 vCPUs (Intel Xeon).", "r²SCAN+SOC single point with density of states (7 atoms, 135 k-points, 1,080-point k-mesh for the density of states): 2.4 min on 16 vCPUs (Intel Xeon).", "Together these used 6.2 vCPU-hours."]}}